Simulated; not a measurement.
{"formula": "Ca3Ga3Ge3O14", "space_group": "P321", "property": "relaxed structure and formation energy", "method": {"name": "r²SCAN", "program": "dft", "known_error": "On oxides and halides in our tests, it missed measured formation enthalpies by 0.07 eV per atom and volumes by 1% on average. Its competing phases and elements may have used any of our builds. Put on one zero, their energies agreed within 0.13 meV per atom in nine of ten, but about one magnetic run in fifty ended in another state."}, "notes": ["A learned potential took the relaxation's first steps, and DFT finished it. No distortion of lower symmetry was looked for, except any that an order of spins or orbitals brings, so the crystal may be unstable against one.", "The hull is built from a list of measured and predicted phases of these elements, in the same method. Most of those were relaxed by a learned potential and then loosely by DFT, which in a few left the potential's cell as it was.", "The states at the Fermi level are averaged over about 0.1 eV.", "A label such as Ge1 counts that element's sites, in the structure's order.", "Our list of phases has no other structure of this formula, so none was compared.", "The relaxed crystal is itself among the listed phases, one from the Materials Project.", "Without a U, r²SCAN can turn an insulating oxide or halide with moments into a metal.", "r²SCAN can give a metal moments that are too large, or that the real one lacks, and can choose the wrong order."], "caution": "Some of these results are doubtful; see the notes after them.", "values": {"formation_energy_eV_per_atom": -2.279, "energy_above_hull_meV_per_atom": 97, "cohesive_energy_eV_per_atom": 5.16, "band_gap_eV": 0.0, "states_at_fermi_level_per_eV_per_atom": 0.32, "unenhanced_sommerfeld_coefficient_mJ_per_K2_per_mol_of_atoms": 0.76, "density_g_per_cm3": 4.49, "volume_Å3_per_atom": 12.4, "magnetic_order": "ferromagnetic", "kind_of_order_is_decided_in_this_method": true, "net_moment_μB_per_formula_unit": 1.0, "dimensions_of_bonding": 3, "is_polar": false, "nearest_neighbours_Å": {"Ge–O": 1.72, "Ga–O": 1.83, "Ca–O": 2.36}, "neighbours": {"Ca": "8 O at 2.36 to 2.84 Å", "Ga": "4 O (2 at 1.83 and 2 at 1.87 Å) [GaO₄ tetrahedron, angles 100 to 129°]", "Ge1": "6 O at 1.90 Å [GeO₆ octahedron, angles 83 to 103°]", "Ge2": "4 O (1 at 1.72 and 3 at 1.76 Å) [GeO₄ tetrahedron, angles 102 to 116°]", "O1": "1 Ge at 1.72 Å and 3 Ca at 2.63 Å", "O2": "1 Ga at 1.83 Å, 1 Ge at 1.90 Å (Ga–O–Ge 117°) and 1 Ca at 2.36 Å", "O3": "1 Ge at 1.76 Å, 1 Ga at 1.87 Å (Ge–O–Ga 121°) and 2 Ca at 2.40 and 2.84 Å"}, "shortest_distances_of_other_pairs_Å": {"Ga–Ge": 3.15, "Ca–Ge": 3.33, "Ga–Ga": 3.42, "Ca–Ga": 3.71}, "lowest_mixture_of_other_formulas": [{"formula": "Ca3Ga2Ge3O12", "space_group": "Ia-3d", "share_of_atoms": 0.87, "formation_energy_eV_per_atom": -2.47, "structure_is_from": "the Materials Project"}, {"formula": "Ga2O3", "space_group": "C2/m", "share_of_atoms": 0.109, "formation_energy_eV_per_atom": -2.087, "structure_is_from": "the Materials Project"}, {"formula": "O2", "space_group": "C2/m", "share_of_atoms": 0.022, "formation_energy_eV_per_atom": -0.028, "structure_is_from": "the Materials Project"}], "energy_above_that_mixture_meV_per_atom": 97}, "structure": {"cell": {"a": 8.138, "c": 4.973}, "sites": [["Ca", "3e", 0.4197, 0, 0], ["Ga", "3f", 0.7572, 0, 0.5], ["Ge", "1a", 0, 0, 0], ["Ge", "2d", "1/3", "2/3", 0.4568], ["O", "2d", "1/3", "2/3", 0.802], ["O", "6g", 0.0782, 0.2138, 0.7708], ["O", "6g", 0.1476, 0.6839, 0.3026]], "relaxed_in": "r²SCAN", "before_relaxation": {"source": "a calculated one from the Materials Project", "space_group": "P321", "cell": {"a": 8.236, "c": 5.038}, "sites": [["Ca", "3e", 0.4223, 0, 0], ["Ga", "3f", 0.7577, 0, 0.5], ["Ge", "1a", 0, 0, 0], ["Ge", "2d", "1/3", "2/3", 0.4595], ["O", "2d", "1/3", "2/3", 0.8035], ["O", "6g", 0.0782, 0.2148, 0.7709], ["O", "6g", 0.1474, 0.683, 0.3036]]}}, "notes_on_the_results": {"notes": ["Through its 8 O, Ca shares edges with 4 Ca and 3 Ge, and corners with 6 Ga and 2 Ge. Through its 4 O, Ga shares corners with 6 Ca and 4 Ge. Through its 6 O, Ge1 shares edges with 3 Ca, and corners with 6 Ga. Through its 4 O, Ge2 shares edges with 3 Ca, and corners with 3 Ca and 3 Ga.", "The formation energy is relative to fcc Ca, α-Ga, diamond Ge and O₂ molecules.", "Its Fermi level lies about 0.2 eV below a gap of about 3.9 eV, with 1 hole between them for every 23 atoms. A functional without exact exchange, or a high symmetry, can spread out a carrier that the real crystal traps."]}, "run_times": {"relaxation_and_ground_state": ["The learned potential PET-MAD, first guess at the structure, which DFT may not use (23 atoms): 19 s on 4 vCPUs (AMD EPYC).", "r²SCAN single point, 4 runs (23 atoms): from 13 s (72 k-points, light settings) to 24 s (72 k-points, spin-polarised, light settings) on 4 vCPUs (AMD EPYC), summing to 84 s.", "r²SCAN single point, 7 runs: from 11 s to 37 s (both of those: 23 atoms, 72 k-points, spin-polarised, light settings) on 16 vCPUs (AMD EPYC), summing to 2.1 min.", "r²SCAN relaxation, 2 runs (23 atoms, 180 k-points): 16 s (4 steps) and 38 s (spin-polarised, 6 steps) on 16 vCPUs (AMD EPYC).", "r²SCAN single point with band energies, 2 runs (23 atoms, 288 k-points, spin-polarised): 30 s (bands at 13 k-points) and 73 s (bands at 123 k-points) on 16 vCPUs (AMD EPYC).", "Together these used 83 vCPU-minutes."]}}